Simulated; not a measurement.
{"property": "XPS core-level shifts at a defect", "host": "4H-SiC", "formula": "SiC", "space_group": "P6_3mc", "defect": "B on a site of C next to S on a site of C", "symbol": "B_C–S_C(-1)", "charge": -1, "series": ["Core-level shifts of S in 4H-SiC", "Core-level shifts of B in 4H-SiC", "Core-level shifts of the host's atoms around a guest on a site of C next to S on a site of C in 4H-SiC"], "method": "Every value is calculated by DFT, and not measured, in the plane-wave PAW program VASP 6.6.1. The cell has 160 sites, on a lattice from r²SCAN in our DFT code, with one mean-value k-point, a cutoff of 410 eV and the PAW files B_GW, C, S_GW and Si_GW. The start is the lowest state of this charge in an earlier search of many sites, shapes and spins, in r²SCAN and HSE06. Its relaxation is in the meta-GGA r²SCAN, as a closed shell. That state's bonds, charges and core levels are used to choose at most three atoms, within 5.5 Å of the defect. On that structure, r²SCAN, the screened hybrid HSE06 and the GGA PBEsol give each one's binding energy as the difference of two total energies (ΔSCF), without and with a whole core hole. Its electron leaves the cell, the valence electrons relax, and the atoms and the other core electrons are held. The hole has no spin, and there is no spin–orbit coupling. Such an energy holds a constant of the PAW file, so only its shift is given, from a reference in the same supercell. Our own code aligns each cell with the perfect one by its far atoms' core levels, and takes out the potential of a charged defect's images, as Kumagai and Oba's point charges (Phys. Rev. B 89, 195205) in the crystal's calculated static permittivity. Bader charges are from critic2, with the smooth valence density summed in the whole density's basins, so they can differ from all-electron ones. The warm-ups start from neutral atoms' density, which in a charged cell draws a harmless warning from VASP's mixer (BRMIX).", "definitions": "A positive shift is to a higher binding energy. It's that between two peaks of one sample, with one Fermi level, in the limit of few defects. A defect that moves the Fermi level also moves all the peaks together, which isn't counted. A charged defect's own potential is counted, with no screening by free carriers or by a nearby defect of the other sign. The initial-state part is from the Kohn–Sham core level in the ground state, and the screening part is the rest, which is negative where the electrons screen the hole better than at the reference. The final state is the one that an SCF with a closed shell reached, and there are no satellites, widths or intensities. Few atoms lie beside a dilute defect, so a shift doesn't show that its peak could be seen. A small v is a vacancy.", "lab_check": "This method missed its lab check, whose mark was a mean miss of 25%. On 36 shifts of a host's atom with one or two known bonds changed, r²SCAN's mean miss was 0.63 eV, or 56% of the measured shifts' mean size (59% in HSE06 and 52% in PBEsol). Of the 34 that were measured at 0.3 eV or more, it gave 33 the right sign and 1 almost no shift, but it gave the smaller shift of Si–H in silicon the wrong sign. All are lines of O, C, Si, Ge or As, so no metal's line was checked, and none was measured at a lone defect in a bulk crystal. They are of the same bond at a surface, at an interface or in a film, where its strain, screening and charge differ. Our shift was too large in 13 of the 14 where our defect was charged (mostly O–H), and too small in 15 of the 22 where it was neutral. On 6 shifts between two forms of a guest, mostly in heavily doped or implanted samples, r²SCAN's mean miss was 2.55 eV (89%), with every sign right. Most of that miss is from two shifts in SiO₂ between forms of opposite charge, which it made about 2.5 times too large.", "known_error": "In our tests in r²SCAN, a cell about twice as large moved 35 shifts at 16 charged defects by a mean 0.02 eV (1.5% of their mean size) and at most 0.08, and 12 shifts at 6 neutral ones by a mean 0.04 eV (6%) and at most 0.15, at a deep defect in silicon. A cutoff of 600 eV with harder PAW files for the light elements moved 20 shifts by a mean 0.01 eV (0.7%). Like atoms' core levels in the perfect cells differ by up to 0.04 eV, and mostly by under 0.01, so a shift of under 0.1 eV means little. Searching 61 defects again, with three times the random moves, found a lower state at 7 of their 183 stable charges (4%).", "notes": ["In our tests on a few gas molecules, the frozen core of this PAW file for S made S 2p shifts about 6% larger than all-electron ΔSCF's in PySCF.", "In our test on one pair of gas molecules, the frozen core of this PAW file for B made the B 1s shift 7% larger than all-electron ΔSCF's in PySCF.", "In our tests on a few gas molecules, the frozen core of this PAW file for Si made Si 2p shifts about 10% larger than all-electron ΔSCF's in PySCF with bonds to F or Cl, and about 20% with bonds to O."], "lines": [{"line": "S 2p", "atom": "S1", "which": "the defect's own S", "neighbours_in_r²SCAN": "4 Si at 2.14 to 2.46 Å", "Bader_charge_in_r²SCAN_e": -1.55, "against": "the line of S_C(+2) in the same crystal", "shift_eV": {"r²SCAN": -1.91, "HSE06": -1.94, "PBEsol": -1.83}, "agreement_between_methods": "The three methods agree on the sign. They span 0.11 eV, or 6% of their mean size.", "parts_in_r²SCAN_eV": {"initial_state": -1.87, "screening": -0.04}, "alignment_and_images_included_in_r²SCAN_eV": -0.96, "reference_sites_in_r²SCAN": [{"neighbours": "4 Si at 2.18 to 2.19 Å", "Bader_charge_e": -1.59}]}, {"line": "B 1s", "atom": "B2", "which": "the defect's own B", "neighbours_in_r²SCAN": "4 Si at 1.87 to 1.92 Å", "Bader_charge_in_r²SCAN_e": -2.62, "against": "the line of B_Si(-1) in the same crystal", "shift_eV": {"r²SCAN": -3.63, "HSE06": -3.66, "PBEsol": -3.35}, "agreement_between_methods": "The three methods agree on the sign. They span 0.31 eV, or 9% of their mean size.", "parts_in_r²SCAN_eV": {"initial_state": -3.39, "screening": -0.24}, "alignment_and_images_included_in_r²SCAN_eV": 0.2, "reference_sites_in_r²SCAN": [{"neighbours": "4 C at 1.77 to 1.78 Å", "Bader_charge_e": 1.7}]}, {"line": "Si 2p", "atom": "Si3", "which": "the Si whose bonds the defect changes most, or one of several such, which is on or near a site of its own, 1.9 Å from the nearest part of the defect", "neighbours_in_r²SCAN": "2 C at 1.85 to 1.86 Å, 1 B at 1.87 Å and 1 S at 2.18 Å", "Bader_charge_in_r²SCAN_e": 2.51, "against": "the line of Si on the same kind of site in the perfect crystal", "shift_eV": {"r²SCAN": -0.59, "HSE06": -0.56, "PBEsol": -0.57}, "shift_from_the_mean_line_of_all_its_sites_eV": {"r²SCAN": -0.57, "HSE06": -0.54, "PBEsol": -0.55}, "agreement_between_methods": "The three methods agree on the sign. They span 0.03 eV, or 5% of their mean size.", "parts_in_r²SCAN_eV": {"initial_state": -0.49, "screening": -0.1}, "alignment_and_images_included_in_r²SCAN_eV": -0.21, "reference_sites_in_r²SCAN": [{"share": 0.5, "neighbours": "4 C at 1.88 to 1.89 Å", "Bader_charge_e": 2.74, "shift_from_the_mean_eV": -0.02}, {"is_this_atom's": true, "share": 0.5, "neighbours": "4 C at 1.89 to 1.90 Å", "Bader_charge_e": 2.73, "shift_from_the_mean_eV": 0.02}]}], "structure_in_r²SCAN": {"shape": "One S lies on a 4-fold site of C, with 4 Si at 2.14 to 2.46 Å. One B lies on a 4-fold site of C, with 4 Si at 1.87 to 1.92 Å. Those two atoms are 3.18 Å apart. Of the host's other atoms, these have drawn together: Si–Si from 3.08 to 2.52 Å, Si–Si from 3.08 to 2.53 Å and Si–Si from 3.08 to 2.51 Å. The site of C that holds S is of kind 1 of 2, which has 4 Si at 1.88 to 1.90 Å in the perfect crystal. The site of C that holds B is of kind 2 of 2, which has 4 Si at 1.89 Å in the perfect crystal.", "largest_force_eV_per_Å": 0.02, "triplet_above_the_closed_shell_at_this_structure_and_k_point_eV": 0.82, "nearest_and_most_shifted_atoms": {"columns": "atom, x, y and z (Å from the defect's middle), Bader charge (e), and initial-state shift (eV; B 1s, C 1s, S 2p and Si 2p) from its own site in the perfect crystal, or for one of the defect's own atoms from its reference", "rows": ["S1 -0.786 0.490 1.293 -1.55 -1.87", "B2 0.787 -0.490 -1.292 -2.62 -3.39", "Si3 -0.796 0.426 -0.889 +2.51 -0.49", "Si4 0.768 -2.287 -0.642 +2.56 -0.86", "Si5 2.333 0.429 -0.645 +2.56 -0.86", "Si6 0.769 -0.479 -3.211 +2.58 -0.83", "Si7 -2.512 -0.592 1.957 +2.72 +0.33", "Si8 0.966 -0.599 1.938 +2.71 +0.24", "Si9 -0.776 2.813 2.110 +2.00 -0.83", "C10 -2.375 3.091 1.212 -2.79 -0.36", "C11 -0.773 2.162 3.843 -2.81 -0.39", "C12 0.825 3.093 1.218 -2.79 -0.36", "C13 2.317 -3.168 -1.271 -2.74 -0.38", "C14 2.316 -1.375 -3.823 -2.73 -0.35", "C15 3.873 -0.475 -1.272 -2.74 -0.39", "C16 0.782 -0.489 3.782 -2.74 -0.04", "C17 -2.351 4.887 3.800 -2.77 -0.43", "C18 0.801 4.889 3.797 -2.77 -0.42", "C19 2.324 -4.929 1.260 -2.73 -0.45"]}, "references": {"B_Si(-1)": "One B lies on a 4-fold site of Si, with 4 C at 1.77 to 1.78 Å. The site of Si that holds B is of kind 2 of 2, which has 4 C at 1.89 to 1.90 Å in the perfect crystal.", "S_C(+2)": "One S lies on a 4-fold site of C, with 4 Si at 2.18 to 2.19 Å. The site of C that holds S is of kind 1 of 2, which has 4 Si at 1.88 to 1.90 Å in the perfect crystal."}, "primitive_cell_Å": ["3.0779 0.0000 0.0000", "-1.5390 2.6655 0.0000", "0.0000 0.0000 10.0772"], "supercell_matrix": [[0, 4, 0], [2, -1, -1], [-5, -2, 0]], "nearest_image_Å": 12.3}, "run_times": ["r²SCAN relaxation in VASP, with core levels and a triplet's single point, 3 runs (160 atoms): 264 to 292 s each on 16 vCPUs (AMD EPYC).", "r²SCAN relaxation of the perfect cell in VASP, with core levels and Bader charges (160 atoms): 369 s on 16 vCPUs (AMD EPYC).", "r²SCAN single point in VASP, and its Bader charges in critic2, 4 runs (160 atoms): 228 to 282 s each on 16 vCPUs (AMD EPYC, Intel Xeon).", "r²SCAN single points without a core hole and with each, in VASP, from a semilocal warm-up, 5 runs (160 atoms): 341 to 752 s each on 16 vCPUs (AMD EPYC, Intel Xeon).", "HSE06 single point without a core hole, in VASP, from a semilocal warm-up, 4 runs (160 atoms): 400 to 723 s each on 16 vCPUs (AMD EPYC, Intel Xeon).", "HSE06 single point with a core hole, in VASP, from a semilocal warm-up, 9 runs (160 atoms): 397 to 1,045 s each on 16 vCPUs (AMD EPYC, Intel Xeon).", "PBEsol single points without a core hole and with each, in VASP, from a semilocal warm-up, 5 runs (160 atoms): 191 to 333 s each on 16 vCPUs (AMD EPYC, Intel Xeon).", "PBEsol single point without a core hole, in VASP, from a semilocal warm-up (160 atoms): 72 s on 16 vCPUs (AMD EPYC)."]}